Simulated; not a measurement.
{"material": "amorphous Sc₀.₈Ba₀.₂O₁.₄ on GaN", "family": "amorphous insulators on GaN and silicon carbide", "design": {"channel": "GaN", "host": "Sc", "guest": "Ba", "share": 0.2, "nitrogen": 0}, "what": "one periodic stack of amorphous Sc₀.₈Ba₀.₂O₁.₄ and GaN(0001), with two interfaces", "formula": "Ba9Ga120Sc36H18N120O72", "method": "Quenched from the melt with the learned potential PET-MAD, and partly relaxed in r²SCAN with the channel's inner planes held. The barriers use this stack's line-up, HSE06 edges for the channel, and dielectric-dependent PBE0 edges for the vibrating glass. The channel is two mirrored halves, whose backs are capped with hydrogen and face each other across a gap.", "check_against_measurements": {"summary": "Barriers for holes were compared with 18 photoemission values from three groups, mostly of simple oxides on GaN. A change of insulator within one group's values was 0.63 eV off, against 1.03 eV for predicting no change, but among the metal oxides alone it was hardly better than predicting no change. Barriers for electrons failed the same check (1.6 eV off, no better than no change), and oxynitrides, the interface's own dipole and the other properties are unchecked.", "properties": {"barrier for holes": {"bar": "missed, with an error in a change of 0.63 eV, where 0.5 was allowed and predicting no change gives 1.03", "least_change_taken_as_resolved": "0.65 eV"}}, "failed": {"barrier for electrons": "an error in a change of 1.63 eV, against a bar of 0.50 and 1.60 for predicting no change"}}, "known_limit": "Against 12 measured cases on GaN and SiC, ten of this method's conduction edges were within about 0.8 eV, as often high as low. MgO's was about 3 eV too low, and that of an oxide of Al and Ti 1.5 eV too high. So a change in the barrier for electrons between insulators was no better than predicting none.", "caveats": ["By our own rule, a cell is partly crystallised if its cations' strongest Bragg peak is over half a perfect crystal's. Glassy ones have 0.15 to 0.4 of it, and some lie between.", "The hybrid's gaps of these glasses can miss those of real films by about 2 eV either way. Silica's is 9.9 eV against a measured 8.9 (Afanas'ev and Stesmans, 2000), and MgO's barriers on GaN are 2.3 eV for holes and 0.1 for electrons, against a measured 1.2 and 2.8 (Supardan and colleagues, 2019)."], "quench_ps": 13.8, "partly_crystallised": false, "strongest_bragg_peak_of_the_cations": 0.3, "barriers_ev": {"electrons": 2.173, "holes": 0.278}, "r2scan_gap_at_one_k_point_ev": 1.935, "largest_force_left_ev_angstrom": 0.116, "structure_from_learned_potential": {"lattice_angstrom": [[9.567, 5.524, 0.0], [-9.567, 5.524, 0.0], [0.0, 0.0, 47.269]], "sites_fractional": [["Ga", 0.9954, 0.5005, 0.5939], ["Ga", 0.1617, 0.8357, 0.5927], ["Ga", 0.9991, 0.0036, 0.5942], ["Ga", 0.1636, 0.3351, 0.594], ["Ga", 0.3276, 0.6668, 0.594], ["Ga", 0.3293, 0.169, 0.5939], ["Ga", 0.4938, 0.499, 0.5936], ["Ga", 0.6639, 0.8337, 0.5844], ["Ga", 0.496, 0.0037, 0.5937], ["Ga", 0.664, 0.3349, 0.5941], ["Ga", 0.8304, 0.6677, 0.5929], ["Ga", 0.8306, 0.1701, 0.5955], ["N", 0.1622, 0.6682, 0.5799], ["N", 0.3294, 0.0017, 0.5798], ["N", 0.1639, 0.1697, 0.5798], ["N", 0.3296, 0.5022, 0.58], ["N", 0.4961, 0.8349, 0.5801], ["N", 0.4976, 0.3341, 0.58], ["N", 0.6621, 0.6654, 0.5793], ["N", 0.8312, 0.0032, 0.5803], ["N", 0.6647, 0.1677, 0.5806], ["N", 0.8295, 0.5001, 0.5797], ["N", 0.9952, 0.836, 0.5797], ["N", 0.9965, 0.3337, 0.5804], ["Ga", 0.1655, 0.6665, 0.5387], ["Ga", 0.3326, 0.0006, 0.5386], ["Ga", 0.1671, 0.1676, 0.5388], ["Ga", 0.3326, 0.4999, 0.5388], ["Ga", 0.4968, 0.8334, 0.5377], ["Ga", 0.4998, 0.3328, 0.5389], ["Ga", 0.6662, 0.6639, 0.5375], ["Ga", 0.8361, 0.0033, 0.538], ["Ga", 0.6669, 0.1672, 0.5391], ["Ga", 0.833, 0.4993, 0.5387], ["Ga", 0.9997, 0.8339, 0.5386], ["Ga", 0.9999, 0.3337, 0.5391], ["N", 0.0, 0.5, 0.5251], ["N", 0.1667, 0.8333, 0.5251], ["N", 0.0, 0.0, 0.5251], ["N", 0.1667, 0.3333, 0.5251], ["N", 0.3333, 0.6667, 0.5251], ["N", 0.3333, 0.1667, 0.5251], ["N", 0.5, 0.5, 0.5251], ["N", 0.6667, 0.8333, 0.5251], ["N", 0.5, 0.0, 0.5251], ["N", 0.6667, 0.3333, 0.5251], ["N", 0.8333, 0.6667, 0.5251], ["N", 0.8333, 0.1667, 0.5251], ["Ga", 0.0, 0.5, 0.4837], ["Ga", 0.1667, 0.8333, 0.4837], ["Ga", 0.0, 0.0, 0.4837], ["Ga", 0.1667, 0.3333, 0.4837], ["Ga", 0.3333, 0.6667, 0.4837], ["Ga", 0.3333, 0.1667, 0.4837], ["Ga", 0.5, 0.5, 0.4837], ["Ga", 0.6667, 0.8333, 0.4837], ["Ga", 0.5, 0.0, 0.4837], ["Ga", 0.6667, 0.3333, 0.4837], ["Ga", 0.8333, 0.6667, 0.4837], ["Ga", 0.8333, 0.1667, 0.4837], ["N", 0.1667, 0.6667, 0.4701], ["N", 0.3333, 1.0, 0.4701], ["N", 0.1667, 0.1667, 0.4701], ["N", 0.3333, 0.5, 0.4701], ["N", 0.5, 0.8333, 0.4701], ["N", 0.5, 0.3333, 0.4701], ["N", 0.6667, 0.6667, 0.4701], ["N", 0.8333, 1.0, 0.4701], ["N", 0.6667, 0.1667, 0.4701], ["N", 0.8333, 0.5, 0.4701], ["N", 0.0, 0.8333, 0.4701], ["N", 1.0, 0.3333, 0.4701], ["Ga", 0.1667, 0.6667, 0.4287], ["Ga", 0.3333, 1.0, 0.4287], ["Ga", 0.1667, 0.1667, 0.4287], ["Ga", 0.3333, 0.5, 0.4287], ["Ga", 0.5, 0.8333, 0.4287], ["Ga", 0.5, 0.3333, 0.4287], ["Ga", 0.6667, 0.6667, 0.4287], ["Ga", 0.8333, 1.0, 0.4287], ["Ga", 0.6667, 0.1667, 0.4287], ["Ga", 0.8333, 0.5, 0.4287], ["Ga", 0.0, 0.8333, 0.4287], ["Ga", 1.0, 0.3333, 0.4287], ["N", 0.0, 0.5, 0.4152], ["N", 0.1667, 0.8333, 0.4152], ["N", 0.0, 0.0, 0.4152], ["N", 0.1667, 0.3333, 0.4152], ["N", 0.3333, 0.6667, 0.4152], ["N", 0.3333, 0.1667, 0.4152], ["N", 0.5, 0.5, 0.4152], ["N", 0.6667, 0.8333, 0.4152], ["N", 0.5, 0.0, 0.4152], ["N", 0.6667, 0.3333, 0.4152], ["N", 0.8333, 0.6667, 0.4152], ["N", 0.8333, 0.1667, 0.4152], ["Ga", 0.0, 0.5, 0.3738], ["Ga", 0.1667, 0.8333, 0.3738], ["Ga", 0.0, 0.0, 0.3738], ["Ga", 0.1667, 0.3333, 0.3738], ["Ga", 0.3333, 0.6667, 0.3738], ["Ga", 0.3333, 0.1667, 0.3738], ["Ga", 0.5, 0.5, 0.3738], ["Ga", 0.6667, 0.8333, 0.3738], ["Ga", 0.5, 0.0, 0.3738], ["Ga", 0.6667, 0.3333, 0.3738], ["Ga", 0.8333, 0.6667, 0.3738], ["Ga", 0.8333, 0.1667, 0.3738], ["N", 0.1667, 0.6667, 0.3603], ["N", 0.3333, 1.0, 0.3603], ["N", 0.1667, 0.1667, 0.3603], ["N", 0.3333, 0.5, 0.3603], ["N", 0.5, 0.8333, 0.3603], ["N", 0.5, 0.3333, 0.3603], ["N", 0.6667, 0.6667, 0.3603], ["N", 0.8333, 1.0, 0.3603], ["N", 0.6667, 0.1667, 0.3603], ["N", 0.8333, 0.5, 0.3603], ["N", 0.0, 0.8333, 0.3603], ["N", 1.0, 0.3333, 0.3603], ["H", 0.3333, 1.0, 0.3387], ["H", 0.1667, 0.1667, 0.3387], ["H", 0.3333, 0.5, 0.3387], ["H", 0.5, 0.8333, 0.3387], ["H", 0.6667, 0.6667, 0.3387], ["H", 0.6667, 0.1667, 0.3387], ["H", 0.8333, 0.5, 0.3387], ["H", 0.0, 0.8333, 0.3387], ["H", 1.0, 0.3333, 0.3387], ["Ga", 0.001, 0.4977, 0.9994], ["Ga", 0.1664, 0.8306, 0.0084], ["Ga", 0.0036, 0.9976, 0.9996], ["Ga", 0.1719, 0.3381, 0.9985], ["Ga", 0.3389, 0.674, 0.9997], ["Ga", 0.3356, 0.1645, 0.9956], ["Ga", 0.5019, 0.4994, 0.0075], ["Ga", 0.6721, 0.8316, 0.9995], ["Ga", 0.5085, 0.0004, 0.9984], ["Ga", 0.6743, 0.3344, 0.0006], ["Ga", 0.8293, 0.6595, 0.002], ["Ga", 0.837, 0.1624, 0.9952], ["N", 0.1672, 0.6634, 0.0146], ["N", 0.337, 0.9992, 0.0122], ["N", 0.1728, 0.169, 0.0115], ["N", 0.3365, 0.5046, 0.0138], ["N", 0.5064, 0.8354, 0.0133], ["N", 0.5011, 0.3301, 0.0128], ["N", 0.6672, 0.666, 0.0154], ["N", 0.8382, 0.9992, 0.013], ["N", 0.6726, 0.166, 0.0129], ["N", 0.838, 0.4989, 0.0147], ["N", 0.9981, 0.8285, 0.0148], ["N", 0.0012, 0.3305, 0.012], ["Ga", 0.1662, 0.6639, 0.0561], ["Ga", 0.3366, 0.0026, 0.0551], ["Ga", 0.1679, 0.1673, 0.0537], ["Ga", 0.3318, 0.5003, 0.0556], ["Ga", 0.5013, 0.8341, 0.0546], ["Ga", 0.5001, 0.3309, 0.0552], ["Ga", 0.6678, 0.6686, 0.0565], ["Ga", 0.834, 0.001, 0.0542], ["Ga", 0.6687, 0.1662, 0.0542], ["Ga", 0.8343, 0.4996, 0.0555], ["Ga", 0.9981, 0.8333, 0.0563], ["Ga", 0.9989, 0.3315, 0.0538], ["N", 0.0, 0.5, 0.0685], ["N", 0.1667, 0.8333, 0.0685], ["N", 0.0, 0.0, 0.0685], ["N", 0.1667, 0.3333, 0.0685], ["N", 0.3333, 0.6667, 0.0685], ["N", 0.3333, 0.1667, 0.0685], ["N", 0.5, 0.5, 0.0685], ["N", 0.6667, 0.8333, 0.0685], ["N", 0.5, 0.0, 0.0685], ["N", 0.6667, 0.3333, 0.0685], ["N", 0.8333, 0.6667, 0.0685], ["N", 0.8333, 0.1667, 0.0685], ["Ga", 0.0, 0.5, 0.1099], ["Ga", 0.1667, 0.8333, 0.1099], ["Ga", 0.0, 0.0, 0.1099], ["Ga", 0.1667, 0.3333, 0.1099], ["Ga", 0.3333, 0.6667, 0.1099], ["Ga", 0.3333, 0.1667, 0.1099], ["Ga", 0.5, 0.5, 0.1099], ["Ga", 0.6667, 0.8333, 0.1099], ["Ga", 0.5, 0.0, 0.1099], ["Ga", 0.6667, 0.3333, 0.1099], ["Ga", 0.8333, 0.6667, 0.1099], ["Ga", 0.8333, 0.1667, 0.1099], ["N", 0.1667, 0.6667, 0.1234], ["N", 0.3333, 1.0, 0.1234], ["N", 0.1667, 0.1667, 0.1234], ["N", 0.3333, 0.5, 0.1234], ["N", 0.5, 0.8333, 0.1234], ["N", 0.5, 0.3333, 0.1234], ["N", 0.6667, 0.6667, 0.1234], ["N", 0.8333, 1.0, 0.1234], ["N", 0.6667, 0.1667, 0.1234], ["N", 0.8333, 0.5, 0.1234], ["N", 0.0, 0.8333, 0.1234], ["N", 1.0, 0.3333, 0.1234], ["Ga", 0.1667, 0.6667, 0.1648], ["Ga", 0.3333, 1.0, 0.1648], ["Ga", 0.1667, 0.1667, 0.1648], ["Ga", 0.3333, 0.5, 0.1648], ["Ga", 0.5, 0.8333, 0.1648], ["Ga", 0.5, 0.3333, 0.1648], ["Ga", 0.6667, 0.6667, 0.1648], ["Ga", 0.8333, 1.0, 0.1648], ["Ga", 0.6667, 0.1667, 0.1648], ["Ga", 0.8333, 0.5, 0.1648], ["Ga", 0.0, 0.8333, 0.1648], ["Ga", 1.0, 0.3333, 0.1648], ["N", 0.0, 0.5, 0.1784], ["N", 0.1667, 0.8333, 0.1784], ["N", 0.0, 0.0, 0.1784], ["N", 0.1667, 0.3333, 0.1784], ["N", 0.3333, 0.6667, 0.1784], ["N", 0.3333, 0.1667, 0.1784], ["N", 0.5, 0.5, 0.1784], ["N", 0.6667, 0.8333, 0.1784], ["N", 0.5, 0.0, 0.1784], ["N", 0.6667, 0.3333, 0.1784], ["N", 0.8333, 0.6667, 0.1784], ["N", 0.8333, 0.1667, 0.1784], ["Ga", 0.0, 0.5, 0.2198], ["Ga", 0.1667, 0.8333, 0.2198], ["Ga", 0.0, 0.0, 0.2198], ["Ga", 0.1667, 0.3333, 0.2198], ["Ga", 0.3333, 0.6667, 0.2198], ["Ga", 0.3333, 0.1667, 0.2198], ["Ga", 0.5, 0.5, 0.2198], ["Ga", 0.6667, 0.8333, 0.2198], ["Ga", 0.5, 0.0, 0.2198], ["Ga", 0.6667, 0.3333, 0.2198], ["Ga", 0.8333, 0.6667, 0.2198], ["Ga", 0.8333, 0.1667, 0.2198], ["N", 0.1667, 0.6667, 0.2333], ["N", 0.3333, 1.0, 0.2333], ["N", 0.1667, 0.1667, 0.2333], ["N", 0.3333, 0.5, 0.2333], ["N", 0.5, 0.8333, 0.2333], ["N", 0.5, 0.3333, 0.2333], ["N", 0.6667, 0.6667, 0.2333], ["N", 0.8333, 1.0, 0.2333], ["N", 0.6667, 0.1667, 0.2333], ["N", 0.8333, 0.5, 0.2333], ["N", 0.0, 0.8333, 0.2333], ["N", 1.0, 0.3333, 0.2333], ["H", 0.3333, 1.0, 0.2549], ["H", 0.1667, 0.1667, 0.2549], ["H", 0.3333, 0.5, 0.2549], ["H", 0.5, 0.8333, 0.2549], ["H", 0.6667, 0.6667, 0.2549], ["H", 0.6667, 0.1667, 0.2549], ["H", 0.8333, 0.5, 0.2549], ["H", 0.0, 0.8333, 0.2549], ["H", 1.0, 0.3333, 0.2549], ["O", 0.2431, 0.116, 0.7949], ["Sc", 0.3299, 0.3535, 0.6582], ["Sc", 0.8977, 0.9746, 0.8702], ["Sc", 0.6342, 0.3158, 0.8723], ["Sc", 0.2232, 0.9446, 0.7741], ["O", 0.4803, 0.9982, 0.6324], ["O", 0.622, 0.8068, 0.7851], ["O", 0.7088, 0.5083, 0.7414], ["Sc", 0.0542, 0.1028, 0.7795], ["O", 0.6437, 0.1222, 0.7507], ["O", 0.1672, 0.3462, 0.6335], ["Sc", 0.6559, 0.511, 0.6556], ["O", 0.0501, 0.792, 0.7914], ["O", 0.8737, 0.4191, 0.7732], ["Sc", 0.2966, 0.1257, 0.7168], ["Ba", 0.2586, 0.0828, 0.8532], ["Sc", 0.9149, 0.613, 0.77], ["O", 0.8255, 0.5092, 0.6782], ["O", 0.9972, 0.3448, 0.6783], ["Sc", 0.2866, 0.6949, 0.8647], ["O", 0.643, 0.1566, 0.6807], ["O", 0.6849, 0.8172, 0.9612], ["O", 0.6936, 0.3462, 0.9621], ["O", 0.5291, 0.4043, 0.8572], ["O", 0.1627, 0.3103, 0.7826], ["Sc", 0.9806, 0.6678, 0.655], ["O", 0.9723, 0.7212, 0.9223], ["O", 0.3195, 0.6974, 0.9623], ["O", 0.1509, 0.5834, 0.8362], ["O", 0.1469, 0.6719, 0.6762], ["O", 0.2157, 0.5919, 0.9022], ["Sc", 0.6785, 0.9028, 0.8255], ["O", 0.4142, 0.8366, 0.6893], ["Sc", 0.6259, 0.4525, 0.8191], ["O", 0.5313, 0.0141, 0.9593], ["O", 0.8181, 0.7892, 0.7391], ["O", 0.0094, 0.6741, 0.7325], ["O", 0.0102, 0.872, 0.8541], ["Sc", 0.5367, 0.9857, 0.8737], ["Sc", 0.6456, 0.6558, 0.7676], ["Sc", 0.8487, 0.5218, 0.9399], ["O", 0.3302, 0.3059, 0.736], ["Sc", 0.818, 0.3243, 0.6614], ["Ba", 0.9318, 0.3209, 0.8201], ["Ba", 0.6582, 0.913, 0.6631], ["O", 0.4923, 0.4965, 0.6321], ["O", 0.1225, 0.0278, 0.7432], ["O", 0.8382, 0.1329, 0.9569], ["Sc", 0.5226, 0.0334, 0.7165], ["O", 0.7612, 0.4431, 0.9031], ["O", 0.0754, 0.1373, 0.8774], ["Sc", 0.6773, 0.9582, 0.9372], ["Sc", 0.5378, 0.0991, 0.8044], ["O", 0.3183, 0.6795, 0.6324], ["O", 0.5331, 0.1307, 0.8451], ["Sc", 0.4907, 0.1683, 0.6569], ["O", 0.1715, 0.1685, 0.682], ["O", 0.0095, 0.5131, 0.96], ["O", 0.7733, 0.4185, 0.8405], ["O", 0.8185, 0.6583, 0.6313], ["Sc", 0.5245, 0.4346, 0.7171], ["Sc", 0.909, 0.8156, 0.8183], ["Ba", 0.3357, 0.6662, 0.7933], ["Sc", 0.8372, 0.6598, 0.7104], ["O", 0.0213, 0.965, 0.9624], ["O", 0.5541, 0.2864, 0.7896], ["O", 0.1998, 0.3794, 0.9606], ["O", 0.1475, 0.8401, 0.6322], ["O", 0.8334, 0.1689, 0.6346], ["O", 0.4808, 0.7897, 0.8459], ["Sc", 0.7109, 0.9896, 0.7612], ["Sc", 0.1663, 0.5125, 0.6579], ["O", 0.774, 0.6275, 0.797], ["O", 0.3174, 0.0165, 0.6786], ["O", 0.9888, 0.5005, 0.633], ["O", 0.0036, 0.0238, 0.6326], ["O", 0.9138, 0.9941, 0.8092], ["Sc", 0.3522, 0.319, 0.7787], ["Sc", 0.9444, 0.9681, 0.7198], ["O", 0.789, 0.633, 0.9643], ["O", 0.3134, 0.501, 0.6835], ["O", 0.3621, 0.1564, 0.9574], ["O", 0.2688, 0.6474, 0.7355], ["Ba", 0.0809, 0.1676, 0.9293], ["O", 0.701, 0.0715, 0.8017], ["Sc", 0.1849, 0.5323, 0.9421], ["O", 0.3222, 0.1705, 0.6329], ["Ba", 0.2803, 0.866, 0.9285], ["O", 0.3696, 0.9256, 0.7939], ["O", 0.3151, 0.9522, 0.7342], ["O", 0.7426, 0.0288, 0.8606], ["Ba", 0.1127, 0.366, 0.7297], ["O", 0.6602, 0.33, 0.6336], ["Sc", 0.4394, 0.6875, 0.714], ["Sc", 0.5434, 0.1882, 0.9417], ["O", 0.8788, 0.034, 0.6872], ["O", 0.4852, 0.3376, 0.6771], ["O", 0.9923, 0.827, 0.6841], ["Sc", 0.9965, 0.1741, 0.6592], ["O", 0.4909, 0.4984, 0.7957], ["O", 0.7426, 0.7786, 0.8451], ["O", 0.6508, 0.6126, 0.6901], ["O", 0.304, 0.8755, 0.8749], ["Ba", 0.5749, 0.6652, 0.8841], ["Sc", 0.8726, 0.8107, 0.9411], ["Sc", 0.3169, 0.8393, 0.6544], ["O", 0.5951, 0.8889, 0.726], ["Ba", 0.9694, 0.6321, 0.8707], ["O", 0.915, 0.0894, 0.7491], ["Sc", 0.1989, 0.7587, 0.7159], ["Sc", 0.1405, 0.9987, 0.6578], ["O", 0.8212, 0.9064, 0.9102], ["Sc", 0.6752, 0.3137, 0.7552], ["O", 0.5371, 0.1419, 0.9014], ["O", 0.5109, 0.2301, 0.7251], ["O", 0.5337, 0.8694, 0.9068], ["O", 0.4932, 0.5792, 0.7391]]}, "structure_after_r2scan": {"lattice_angstrom": [[9.567, 5.524, 0.0], [-9.567, 5.524, 0.0], [0.0, 0.0, 47.269]], "sites_fractional": [["Ga", 0.9954, 0.4997, 0.5942], ["Ga", 0.1617, 0.835, 0.593], ["Ga", 0.9996, 0.0031, 0.5944], ["Ga", 0.1637, 0.3345, 0.5942], ["Ga", 0.3275, 0.6661, 0.5943], ["Ga", 0.3294, 0.1682, 0.5943], ["Ga", 0.4937, 0.4981, 0.5938], ["Ga", 0.6641, 0.8331, 0.585], ["Ga", 0.4959, 0.0031, 0.5941], ["Ga", 0.664, 0.3342, 0.5945], ["Ga", 0.8304, 0.6668, 0.5931], ["Ga", 0.8308, 0.1696, 0.5958], ["N", 0.1622, 0.6677, 0.58], ["N", 0.3295, 0.0011, 0.5799], ["N", 0.1643, 0.1694, 0.5799], ["N", 0.3297, 0.5018, 0.5801], ["N", 0.4962, 0.8345, 0.5803], ["N", 0.4978, 0.3333, 0.5801], ["N", 0.6621, 0.6648, 0.5794], ["N", 0.8315, 0.0028, 0.5804], ["N", 0.6647, 0.1671, 0.5807], ["N", 0.8296, 0.4993, 0.5798], ["N", 0.9954, 0.8355, 0.5798], ["N", 0.9967, 0.3332, 0.5805], ["Ga", 0.1654, 0.6665, 0.539], ["Ga", 0.3325, 0.0006, 0.5389], ["Ga", 0.1672, 0.1677, 0.539], ["Ga", 0.3325, 0.4998, 0.539], ["Ga", 0.4968, 0.8335, 0.5381], ["Ga", 0.4998, 0.3326, 0.5391], ["Ga", 0.6662, 0.6639, 0.5378], ["Ga", 0.8361, 0.0034, 0.5383], ["Ga", 0.6669, 0.1673, 0.5394], ["Ga", 0.8329, 0.4991, 0.5389], ["Ga", 0.9997, 0.8339, 0.5388], ["Ga", 1.0, 0.3337, 0.5393], ["N", 0.0, 0.5, 0.5251], ["N", 0.1667, 0.8333, 0.5251], ["N", 0.0, 0.0, 0.5251], ["N", 0.1667, 0.3333, 0.5251], ["N", 0.3333, 0.6667, 0.5251], ["N", 0.3333, 0.1667, 0.5251], ["N", 0.5, 0.5, 0.5251], ["N", 0.6667, 0.8333, 0.5251], ["N", 0.5, 0.0, 0.5251], ["N", 0.6667, 0.3333, 0.5251], ["N", 0.8333, 0.6667, 0.5251], ["N", 0.8333, 0.1667, 0.5251], ["Ga", 0.0, 0.5, 0.4837], ["Ga", 0.1667, 0.8333, 0.4837], ["Ga", 0.0, 0.0, 0.4837], ["Ga", 0.1667, 0.3333, 0.4837], ["Ga", 0.3333, 0.6667, 0.4837], ["Ga", 0.3333, 0.1667, 0.4837], ["Ga", 0.5, 0.5, 0.4837], ["Ga", 0.6667, 0.8333, 0.4837], ["Ga", 0.5, 0.0, 0.4837], ["Ga", 0.6667, 0.3333, 0.4837], ["Ga", 0.8333, 0.6667, 0.4837], ["Ga", 0.8333, 0.1667, 0.4837], ["N", 0.1667, 0.6667, 0.4701], ["N", 0.3333, 1.0, 0.4701], ["N", 0.1667, 0.1667, 0.4701], ["N", 0.3333, 0.5, 0.4701], ["N", 0.5, 0.8333, 0.4701], ["N", 0.5, 0.3333, 0.4701], ["N", 0.6667, 0.6667, 0.4701], ["N", 0.8333, 1.0, 0.4701], ["N", 0.6667, 0.1667, 0.4701], ["N", 0.8333, 0.5, 0.4701], ["N", 0.0, 0.8333, 0.4701], ["N", 1.0, 0.3333, 0.4701], ["Ga", 0.1667, 0.6667, 0.4287], ["Ga", 0.3333, 1.0, 0.4287], ["Ga", 0.1667, 0.1667, 0.4287], ["Ga", 0.3333, 0.5, 0.4287], ["Ga", 0.5, 0.8333, 0.4287], ["Ga", 0.5, 0.3333, 0.4287], ["Ga", 0.6667, 0.6667, 0.4287], ["Ga", 0.8333, 1.0, 0.4287], ["Ga", 0.6667, 0.1667, 0.4287], ["Ga", 0.8333, 0.5, 0.4287], ["Ga", 0.0, 0.8333, 0.4287], ["Ga", 1.0, 0.3333, 0.4287], ["N", 0.0, 0.5, 0.4152], ["N", 0.1667, 0.8333, 0.4152], ["N", 0.0, 0.0, 0.4152], ["N", 0.1667, 0.3333, 0.4152], ["N", 0.3333, 0.6667, 0.4152], ["N", 0.3333, 0.1667, 0.4152], ["N", 0.5, 0.5, 0.4152], ["N", 0.6667, 0.8333, 0.4152], ["N", 0.5, 0.0, 0.4152], ["N", 0.6667, 0.3333, 0.4152], ["N", 0.8333, 0.6667, 0.4152], ["N", 0.8333, 0.1667, 0.4152], ["Ga", 0.0, 0.5, 0.3738], ["Ga", 0.1667, 0.8333, 0.3738], ["Ga", 0.0, 0.0, 0.3738], ["Ga", 0.1667, 0.3333, 0.3738], ["Ga", 0.3333, 0.6667, 0.3738], ["Ga", 0.3333, 0.1667, 0.3738], ["Ga", 0.5, 0.5, 0.3738], ["Ga", 0.6667, 0.8333, 0.3738], ["Ga", 0.5, 0.0, 0.3738], ["Ga", 0.6667, 0.3333, 0.3738], ["Ga", 0.8333, 0.6667, 0.3738], ["Ga", 0.8333, 0.1667, 0.3738], ["N", 0.1667, 0.6667, 0.3603], ["N", 0.3333, 1.0, 0.3603], ["N", 0.1667, 0.1667, 0.3603], ["N", 0.3333, 0.5, 0.3603], ["N", 0.5, 0.8333, 0.3603], ["N", 0.5, 0.3333, 0.3603], ["N", 0.6667, 0.6667, 0.3603], ["N", 0.8333, 1.0, 0.3603], ["N", 0.6667, 0.1667, 0.3603], ["N", 0.8333, 0.5, 0.3603], ["N", 0.0, 0.8333, 0.3603], ["N", 1.0, 0.3333, 0.3603], ["H", 0.3333, 1.0, 0.3387], ["H", 0.1667, 0.1667, 0.3387], ["H", 0.3333, 0.5, 0.3387], ["H", 0.5, 0.8333, 0.3387], ["H", 0.6667, 0.6667, 0.3387], ["H", 0.6667, 0.1667, 0.3387], ["H", 0.8333, 0.5, 0.3387], ["H", 0.0, 0.8333, 0.3387], ["H", 1.0, 0.3333, 0.3387], ["Ga", 0.9998, 0.4986, 0.9994], ["Ga", 0.1675, 0.8318, 0.0071], ["Ga", 0.0035, 0.9956, 0.9991], ["Ga", 0.1711, 0.3376, 0.9982], ["Ga", 0.3393, 0.6737, 0.9994], ["Ga", 0.3392, 0.1674, 0.9948], ["Ga", 0.5037, 0.5005, 0.0067], ["Ga", 0.6724, 0.8327, 0.9993], ["Ga", 0.5118, 0.0036, 0.9967], ["Ga", 0.6742, 0.3323, 0.002], ["Ga", 0.8291, 0.6591, 0.0025], ["Ga", 0.838, 0.1628, 0.9952], ["N", 0.168, 0.6645, 0.0143], ["N", 0.3388, 0.0008, 0.0115], ["N", 0.1732, 0.1683, 0.011], ["N", 0.3373, 0.5042, 0.0135], ["N", 0.5066, 0.837, 0.0128], ["N", 0.5019, 0.3313, 0.0132], ["N", 0.6673, 0.6674, 0.0156], ["N", 0.8394, 0.999, 0.0131], ["N", 0.6736, 0.164, 0.0135], ["N", 0.8382, 0.4992, 0.0154], ["N", 0.9988, 0.8279, 0.0149], ["N", 0.0017, 0.332, 0.0121], ["Ga", 0.1661, 0.6643, 0.0556], ["Ga", 0.337, 0.0027, 0.0543], ["Ga", 0.1679, 0.1672, 0.0532], ["Ga", 0.3319, 0.5004, 0.0552], ["Ga", 0.5015, 0.8347, 0.054], ["Ga", 0.4999, 0.3312, 0.0551], ["Ga", 0.6675, 0.6687, 0.0563], ["Ga", 0.8342, 0.001, 0.0539], ["Ga", 0.6685, 0.1652, 0.0542], ["Ga", 0.8346, 0.4998, 0.0556], ["Ga", 0.9985, 0.8333, 0.0559], ["Ga", 0.9987, 0.3317, 0.0536], ["N", 0.0, 0.5, 0.0685], ["N", 0.1667, 0.8333, 0.0685], ["N", 0.0, 0.0, 0.0685], ["N", 0.1667, 0.3333, 0.0685], ["N", 0.3333, 0.6667, 0.0685], ["N", 0.3333, 0.1667, 0.0685], ["N", 0.5, 0.5, 0.0685], ["N", 0.6667, 0.8333, 0.0685], ["N", 0.5, 0.0, 0.0685], ["N", 0.6667, 0.3333, 0.0685], ["N", 0.8333, 0.6667, 0.0685], ["N", 0.8333, 0.1667, 0.0685], ["Ga", 0.0, 0.5, 0.1099], ["Ga", 0.1667, 0.8333, 0.1099], ["Ga", 0.0, 0.0, 0.1099], ["Ga", 0.1667, 0.3333, 0.1099], ["Ga", 0.3333, 0.6667, 0.1099], ["Ga", 0.3333, 0.1667, 0.1099], ["Ga", 0.5, 0.5, 0.1099], ["Ga", 0.6667, 0.8333, 0.1099], ["Ga", 0.5, 0.0, 0.1099], ["Ga", 0.6667, 0.3333, 0.1099], ["Ga", 0.8333, 0.6667, 0.1099], ["Ga", 0.8333, 0.1667, 0.1099], ["N", 0.1667, 0.6667, 0.1234], ["N", 0.3333, 1.0, 0.1234], ["N", 0.1667, 0.1667, 0.1234], ["N", 0.3333, 0.5, 0.1234], ["N", 0.5, 0.8333, 0.1234], ["N", 0.5, 0.3333, 0.1234], ["N", 0.6667, 0.6667, 0.1234], ["N", 0.8333, 1.0, 0.1234], ["N", 0.6667, 0.1667, 0.1234], ["N", 0.8333, 0.5, 0.1234], ["N", 0.0, 0.8333, 0.1234], ["N", 1.0, 0.3333, 0.1234], ["Ga", 0.1667, 0.6667, 0.1648], ["Ga", 0.3333, 1.0, 0.1648], ["Ga", 0.1667, 0.1667, 0.1648], ["Ga", 0.3333, 0.5, 0.1648], ["Ga", 0.5, 0.8333, 0.1648], ["Ga", 0.5, 0.3333, 0.1648], ["Ga", 0.6667, 0.6667, 0.1648], ["Ga", 0.8333, 1.0, 0.1648], ["Ga", 0.6667, 0.1667, 0.1648], ["Ga", 0.8333, 0.5, 0.1648], ["Ga", 0.0, 0.8333, 0.1648], ["Ga", 1.0, 0.3333, 0.1648], ["N", 0.0, 0.5, 0.1784], ["N", 0.1667, 0.8333, 0.1784], ["N", 0.0, 0.0, 0.1784], ["N", 0.1667, 0.3333, 0.1784], ["N", 0.3333, 0.6667, 0.1784], ["N", 0.3333, 0.1667, 0.1784], ["N", 0.5, 0.5, 0.1784], ["N", 0.6667, 0.8333, 0.1784], ["N", 0.5, 0.0, 0.1784], ["N", 0.6667, 0.3333, 0.1784], ["N", 0.8333, 0.6667, 0.1784], ["N", 0.8333, 0.1667, 0.1784], ["Ga", 0.0, 0.5, 0.2198], ["Ga", 0.1667, 0.8333, 0.2198], ["Ga", 0.0, 0.0, 0.2198], ["Ga", 0.1667, 0.3333, 0.2198], ["Ga", 0.3333, 0.6667, 0.2198], ["Ga", 0.3333, 0.1667, 0.2198], ["Ga", 0.5, 0.5, 0.2198], ["Ga", 0.6667, 0.8333, 0.2198], ["Ga", 0.5, 0.0, 0.2198], ["Ga", 0.6667, 0.3333, 0.2198], ["Ga", 0.8333, 0.6667, 0.2198], ["Ga", 0.8333, 0.1667, 0.2198], ["N", 0.1667, 0.6667, 0.2333], ["N", 0.3333, 1.0, 0.2333], ["N", 0.1667, 0.1667, 0.2333], ["N", 0.3333, 0.5, 0.2333], ["N", 0.5, 0.8333, 0.2333], ["N", 0.5, 0.3333, 0.2333], ["N", 0.6667, 0.6667, 0.2333], ["N", 0.8333, 1.0, 0.2333], ["N", 0.6667, 0.1667, 0.2333], ["N", 0.8333, 0.5, 0.2333], ["N", 0.0, 0.8333, 0.2333], ["N", 1.0, 0.3333, 0.2333], ["H", 0.3333, 1.0, 0.2549], ["H", 0.1667, 0.1667, 0.2549], ["H", 0.3333, 0.5, 0.2549], ["H", 0.5, 0.8333, 0.2549], ["H", 0.6667, 0.6667, 0.2549], ["H", 0.6667, 0.1667, 0.2549], ["H", 0.8333, 0.5, 0.2549], ["H", 0.0, 0.8333, 0.2549], ["H", 1.0, 0.3333, 0.2549], ["O", 0.2394, 0.107, 0.7948], ["Sc", 0.3298, 0.3509, 0.6583], ["Sc", 0.9035, 0.9667, 0.8702], ["Sc", 0.6196, 0.2961, 0.8717], ["Sc", 0.2202, 0.9358, 0.7742], ["O", 0.4797, 0.997, 0.6327], ["O", 0.6209, 0.7995, 0.785], ["O", 0.7061, 0.5027, 0.7416], ["Sc", 0.0526, 0.0969, 0.7801], ["O", 0.6212, 0.1062, 0.7544], ["O", 0.1677, 0.3453, 0.6335], ["Sc", 0.6553, 0.5085, 0.6558], ["O", 0.0488, 0.7808, 0.7914], ["O", 0.8649, 0.4067, 0.7736], ["Sc", 0.2926, 0.1204, 0.717], ["Ba", 0.2626, 0.0686, 0.8519], ["Sc", 0.9118, 0.6029, 0.7699], ["O", 0.825, 0.5063, 0.6782], ["O", 0.9977, 0.3433, 0.6784], ["Sc", 0.2881, 0.6787, 0.8642], ["O", 0.6424, 0.154, 0.6812], ["O", 0.6847, 0.8178, 0.9611], ["O", 0.6989, 0.339, 0.9646], ["O", 0.5193, 0.3883, 0.8566], ["O", 0.1619, 0.3048, 0.7834], ["Sc", 0.98, 0.6653, 0.655], ["O", 0.9263, 0.6941, 0.9185], ["O", 0.318, 0.6917, 0.962], ["O", 0.1505, 0.5684, 0.8362], ["O", 0.1457, 0.6693, 0.6761], ["O", 0.204, 0.5879, 0.9025], ["Sc", 0.6837, 0.8924, 0.8254], ["O", 0.4092, 0.8338, 0.6903], ["Sc", 0.6252, 0.4454, 0.8192], ["O", 0.5406, 0.0248, 0.9581], ["O", 0.8162, 0.783, 0.7394], ["O", 0.0064, 0.6657, 0.7325], ["O", 0.0136, 0.8611, 0.8543], ["Sc", 0.5366, 0.9712, 0.8717], ["Sc", 0.6451, 0.6486, 0.7677], ["Sc", 0.8318, 0.5105, 0.9404], ["O", 0.3305, 0.3007, 0.7367], ["Sc", 0.8178, 0.3223, 0.6618], ["Ba", 0.9253, 0.3082, 0.8203], ["Ba", 0.6577, 0.9186, 0.6643], ["O", 0.4921, 0.494, 0.6321], ["O", 0.1182, 0.0239, 0.7433], ["O", 0.8458, 0.1318, 0.9575], ["Sc", 0.5155, 0.0273, 0.7173], ["O", 0.6974, 0.3894, 0.9103], ["O", 0.0832, 0.126, 0.8779], ["Sc", 0.6855, 0.9615, 0.9359], ["Sc", 0.5391, 0.0891, 0.8023], ["O", 0.3176, 0.6783, 0.6326], ["O", 0.5383, 0.1208, 0.8439], ["Sc", 0.4905, 0.1668, 0.6575], ["O", 0.1728, 0.1682, 0.6819], ["O", 0.0054, 0.5188, 0.9603], ["O", 0.7719, 0.4147, 0.8432], ["O", 0.8178, 0.6559, 0.6313], ["Sc", 0.5233, 0.4304, 0.7172], ["Sc", 0.9113, 0.8051, 0.8185], ["Ba", 0.3366, 0.6543, 0.7929], ["Sc", 0.8373, 0.6561, 0.7104], ["O", 0.0201, 0.9527, 0.9625], ["O", 0.5509, 0.2801, 0.79], ["O", 0.1939, 0.3761, 0.9604], ["O", 0.147, 0.8385, 0.6323], ["O", 0.8339, 0.1684, 0.6347], ["O", 0.485, 0.7771, 0.8462], ["Sc", 0.7052, 0.9822, 0.7616], ["Sc", 0.1663, 0.5107, 0.6582], ["O", 0.7734, 0.619, 0.797], ["O", 0.3163, 0.014, 0.6788], ["O", 0.9886, 0.4984, 0.6331], ["O", 0.0045, 0.0228, 0.6326], ["O", 0.9153, 0.984, 0.8105], ["Sc", 0.3507, 0.3123, 0.7796], ["Sc", 0.9393, 0.9648, 0.7209], ["O", 0.7809, 0.6263, 0.9656], ["O", 0.3134, 0.4988, 0.6836], ["O", 0.372, 0.1722, 0.9567], ["O", 0.2673, 0.6415, 0.7358], ["Ba", 0.094, 0.1607, 0.9293], ["O", 0.703, 0.0605, 0.8024], ["Sc", 0.1763, 0.5284, 0.9421], ["O", 0.3223, 0.1691, 0.6331], ["Ba", 0.3097, 0.8716, 0.9264], ["O", 0.366, 0.9163, 0.7942], ["O", 0.3098, 0.9463, 0.7342], ["O", 0.7466, 0.0181, 0.8605], ["Ba", 0.1167, 0.3583, 0.7293], ["O", 0.6597, 0.3274, 0.6338], ["Sc", 0.4381, 0.6834, 0.7141], ["Sc", 0.5549, 0.2083, 0.9378], ["O", 0.8815, 0.0349, 0.6877], ["O", 0.4852, 0.3354, 0.6771], ["O", 0.9929, 0.823, 0.6841], ["Sc", 0.9975, 0.1728, 0.6595], ["O", 0.4907, 0.4931, 0.7961], ["O", 0.7457, 0.7662, 0.8456], ["O", 0.6503, 0.6082, 0.6903], ["O", 0.3055, 0.8597, 0.8725], ["Ba", 0.58, 0.6529, 0.8837], ["Sc", 0.8616, 0.8035, 0.9412], ["Sc", 0.3158, 0.8376, 0.6549], ["O", 0.5972, 0.8884, 0.7253], ["Ba", 0.9781, 0.6265, 0.8702], ["O", 0.9102, 0.0838, 0.7503], ["Sc", 0.1961, 0.7518, 0.7161], ["Sc", 0.1386, 0.9952, 0.6583], ["O", 0.8258, 0.9129, 0.9111], ["Sc", 0.6687, 0.3061, 0.7553], ["O", 0.5167, 0.1146, 0.9], ["O", 0.5083, 0.2234, 0.7246], ["O", 0.5352, 0.8637, 0.9069], ["O", 0.4916, 0.5751, 0.7391]]}, "definitions": "The barrier for holes is the channel's valence edge less the insulator's, and that for electrons is the insulator's conduction edge less the channel's. By our own rule, the glass's valence edge passes over one filled level for every 20 anions, which in oxides usually puts it 0.2 to 0.7 eV under the highest, and with nitrogen can put it further. Its conduction edge passes over up to as many empty levels that are spread over fewer than ten atoms.", "run_times": ["r²SCAN and HSE06 on the channel's crystal (4 atoms): 11 s on 16 vCPUs (Intel Xeon).", "melt, quench and vibrations of the glass with PET-MAD, 6 runs (108 atoms): 1,109 to 1,247 s each on 4 vCPUs (Intel Xeon).", "r²SCAN relaxation of the glass in the DFT code, 6 runs (108 atoms): 198 to 375 s each on 16 vCPUs (AMD EPYC, Intel Xeon).", "levels of the glass in the DFT code, once with HSE06 and twice with dielectric-dependent PBE0, 6 runs (108 atoms): 497 to 1,147 s each on 16 vCPUs (Intel Xeon).", "melt and quench of the insulator on the channel with PET-MAD, 10 runs (285 atoms): 756 to 1,455 s each on 16 vCPUs (AMD EPYC, Intel Xeon).", "r²SCAN relaxation of the stack in the DFT code, 10 runs (375 atoms): 367 to 1,126 s each on 16 vCPUs (AMD EPYC, Intel Xeon)."]}